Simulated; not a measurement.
{"formula": "Sr2Ni2ZrS5", "space_group": "C2/m", "property": "lattice thermal conductivity", "of": {"temperature_K": 300}, "method": {"name": "the phonons' Boltzmann equation with three-phonon, four-phonon and isotope scattering but none by electrons or spins, and wave-like tunnelling between branches, on forces from r²SCAN", "program": "The DFT code, phono3py 4.13 and FourPhonon 1.3, with our own scripts for the force constants", "known_error": "In our test on six metals, against the lattice's part in published calculations that have the electrons' scattering, three came within 15% and three were about 2 to 4 times too high, and four carbides and nitrides that we checked for their high values were 4 to 9 times too high."}, "notes": ["The crystal is taken as perfectly ordered, and any mixing of its elements on one kind of site, as in a solid solution, would usually lower the conductivity, and greatly if their masses differ widely.", "The conductivity is a mean over directions, for the perfect lattice as it is at 0 K, whether or not that survives to this temperature.", "The force constants were fitted to the forces in 70 randomly displaced supercells, without the long-range forces of Born charges, which need a gap.", "The forces are those of the antiferromagnetic state that was calculated, at 0 K. Heat that the spins carry is left out, and so is their scattering of phonons. That scattering would lower the lattice's part, above all where the spins are disordered.", "In r²SCAN the crystal has no gap, or one of under 0.1 eV. Heat that electrons carry, which is most of a good metal's, is left out, and so is their scattering of phonons. In our test, InAs, InSb and black phosphorus, whose calculated gaps are under 0.1 eV, came within 13% of their measured conductivities. Cu, TiC and θ-TaN came within 15% of the lattice's part in published calculations that have that scattering, but W was 4 times as high. Al was about 2 to 3.5 times as high as published even without it. TiN, HfN, TaC and NbC, which were checked for their high values, were 4 to 9 times as high as published lattice parts.", "The strongest bonds set the cubic forces' share, which says little of a loosely held atom.", "The carriers' medians are weighted by the heat that each mode carries, and that of the free path needn't be the product of the other two. These medians follow whichever modes still carry the heat, so more scattering can raise them.", "The carriers' speed along a direction is only its part that way, and the figures that name no direction are of the mean.", "Branches are counted from the lowest at each wavevector.", "The phonons' mesh has 910 wavevectors, and a listed mode's share of the heat is that of all its equivalent wavevectors together. The modes nearest Γ also stand for the longer waves that the mesh misses, so their shares, and those of the lowest frequencies, depend on the mesh.", "Tunnelling between branches is in the conductivity, and is left out of the shares of the heat and of the medians.", "An element's sites are numbered in the order in which the structure lists them.", "The heat capacity and the diffusivity too are the vibrations' alone.", "The supercells' electrons are smeared by 0.2 eV, which weakens any anomaly that comes from the Fermi surface.", "Wavevectors q are in the reciprocal axes of the conventional cell.", "The remaining notes are on the crystal's structure and ground state.", "Without a U, r²SCAN can turn an insulating sulfide or selenide with moments into a metal, as r²SCAN did GaV₄S₈ in our tests, though most such metals had no gap in HSE06 either.", "r²SCAN can give a metal moments that are too large, or that the real one lacks, and can choose the wrong order."], "caution": "The crystal's structure or ground state is in some doubt; see the notes after the results.", "values": {"conductivity_W_per_m_K": 1.9, "conductivity_by_axis_W_per_m_K": {"a": 1.6, "b": 2.7, "c": 1.3}, "principal_conductivities_W_per_m_K": [1.3, 1.7, 2.7], "isotopically_pure_conductivity_W_per_m_K": 1.9, "conductivity_in_100_nm_grains_W_per_m_K": 1.6, "conductivity_by_axis_within_one_100_nm_grain_W_per_m_K": {"a": 1.2, "b": 2.3, "c": 1.0}, "frequency_below_which_heat_is_carried_in_100_nm_grains_cm-1": {"50%": 61, "90%": 124}, "percent_of_heat_by_the_lowest_three_branches_in_100_nm_grains": 61, "lattice_thermal_diffusivity_mm2_per_s": 0.99, "isochoric_heat_capacity_MJ_per_m3_K": 1.92, "heat_carriers": {"median_free_path_nm": 14, "median_speed_km_per_s": 2.3, "median_lifetime_ps": 5.6, "percent_of_heat_capacity_that_carries_half_the_heat": 1.3}, "heat_carriers_along_the_best_direction": {"median_speed_km_per_s": 1.7, "median_lifetime_ps": 4.6, "percent_of_heat_capacity_that_carries_half_the_heat": 1.4}, "heat_carriers_along_the_worst_direction": {"median_speed_km_per_s": 1.6, "median_lifetime_ps": 7.0, "percent_of_heat_capacity_that_carries_half_the_heat": 0.39}, "frequency_below_which_heat_is_carried_cm-1": {"50%": 53, "90%": 115}, "percent_of_heat_by_frequency_cm-1": {"0 to 20": 8, "20 to 40": 25, "40 to 60": 25, "60 to 80": 16, "80 to 100": 11, "100 to 120": 6, "120 to 140": 3, "140 to 160": 1, "over 160": 4}, "percent_of_heat_by_branch": {"1": 21, "2": 24, "3": 22, "4": 7, "5": 5, "6": 3, "7 to 30": 18}, "modes_that_carry_the_most_heat": [{"branch": 3, "at": "q = (1/5, 0, 0)", "equivalent_wavevectors": 2, "frequency_cm-1": 25, "speed_km_per_s": 4.4, "lifetime_ps": 25, "percent_of_heat": 2.0}, {"branch": 3, "at": "q = (1/5, 0, −1/7)", "equivalent_wavevectors": 2, "frequency_cm-1": 30, "speed_km_per_s": 4.7, "lifetime_ps": 18, "percent_of_heat": 1.8}, {"branch": 3, "at": "q = (0, 1/13, 1/7)", "equivalent_wavevectors": 4, "frequency_cm-1": 42, "speed_km_per_s": 4.4, "lifetime_ps": 10, "percent_of_heat": 1.7}, {"branch": 3, "at": "q = (0, 0, 1/7)", "equivalent_wavevectors": 2, "frequency_cm-1": 28, "speed_km_per_s": 4.5, "lifetime_ps": 19, "percent_of_heat": 1.7}, {"branch": 3, "at": "q = (0, 1/13, 0)", "equivalent_wavevectors": 2, "frequency_cm-1": 34, "speed_km_per_s": 4.8, "lifetime_ps": 13, "percent_of_heat": 1.6}, {"branch": 3, "at": "q = (1/5, 1/13, 0)", "equivalent_wavevectors": 4, "frequency_cm-1": 45, "speed_km_per_s": 4.8, "lifetime_ps": 7.4, "percent_of_heat": 1.4}, {"branch": 1, "at": "q = (1/5, 0, −1/7)", "equivalent_wavevectors": 2, "frequency_cm-1": 16, "speed_km_per_s": 2.4, "lifetime_ps": 52, "percent_of_heat": 1.4}, {"branch": 2, "at": "q = (0, 1/13, 0)", "equivalent_wavevectors": 2, "frequency_cm-1": 22, "speed_km_per_s": 3.3, "lifetime_ps": 22, "percent_of_heat": 1.4}], "heat_capacity_weighted_anharmonic_linewidth_percent_of_frequency": 2.8, "cubic_forces_at_classical_thermal_displacements_percent_of_harmonic": 24, "four_phonon_percent_of_heat_carrying_phonons_scattering": 12, "tunnelling_percent_of_conductivity": 8}, "structure": {"cell": {"a": 13.049, "b": 3.845, "c": 8.736, "beta": 114.27}, "sites": [["Sr", "4i", 0.1762, 0, 0.6956], ["Ni", "4i", 0.448, 0, 0.7198], ["Zr", "2a", 0, 0, 0], ["S", "2d", 0, 0.5, 0.5], ["S", "4i", 0.1497, 0, 0.3096], ["S", "4i", 0.3838, 0, 0.0623]], "relaxed_in": "r²SCAN", "starting_structure": "a calculated one, made by putting other elements into a structure from the Materials Project or the Crystallography Open Database and relaxing it with the learned potential PET-OMat"}, "ground_state": {"method": "r²SCAN", "program": "dft", "energy_above_hull_meV_per_atom": 48, "magnetic_order": "antiferromagnetic"}, "notes_on_the_results": {"notes": ["The direction of the lowest principal value lies 5° from c.", "The conductivity would be 14% higher without four-phonon scattering, and 1% lower in the relaxation-time approximation.", "Our own correction for the longest sound waves, which phono3py's mesh samples poorly, gives 11% of the conductivity.", "The grains' walls are taken to scatter every phonon. The conductivity in grains includes 0.15 W/(m K) of tunnelling, which was calculated again with the walls' scattering added to the modes' widths. The values by axis within one grain include tunnelling.", "Tunnelling isn't calculated again for the mean values without four-phonon scattering and with one isotope of each element, but is held at 0.15 W/(m K).", "By the fitted force constants, the lowest optical mode at Γ is 66 cm⁻¹, with 49% of its kinetic energy on Sr, 23% on S (10% on S1), 19% on Zr and 10% on Ni; and the lowest mode of the waves that double the cell, at the zone-boundary point q = (1, 0, 0), is 45 cm⁻¹, with 50% of its kinetic energy on Sr, 22% on S, 17% on Zr and 11% on Ni. A mode can be low because its atoms are heavy, so these shares needn't show which atom is held most loosely.", "A separate calculation of its harmonic spectrum, by frozen waves, found no imaginary mode at its own wavevectors.", "The remaining notes are on the crystal's structure and ground state.", "Against the structure on which the magnetic orders were first compared, the lowest one's relaxation strains the crystal by up to 1.4% and shifts atoms by up to 0.04 Å."]}, "run_times": {"this_property": ["Drawing of randomly displaced supercells: 1 s on 4 vCPUs (AMD EPYC).", "r²SCAN single point, 74 runs (spin-polarised): from 61 s (60 atoms, 18 k-points) to 4.3 min (100 atoms, 18 k-points) on 16 vCPUs (AMD EPYC), summing to 3.4 h.", "phono3py and FourPhonon, phonon Boltzmann transport with three-phonon scattering and randomly sampled four-phonon processes, after a fit of force constants to given forces (10 atoms, 910 three-phonon q-points): 5.3 min on 16 vCPUs (AMD EPYC).", "Together these used 56 vCPU-hours."]}}